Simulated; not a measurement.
{"formula": "TbPt2In", "space_group": "P6_3/mmc", "property": "electric field gradients and quadrupole couplings", "method": {"name": "r²SCAN", "program": "our DFT code", "known_error": "These runs use's own PAW data, which differ from the ground state's."}, "notes": ["The gradients are for atoms at rest. Vzz is the tensor's principal value of largest size. A coupling is the size of eQVzz/h, for the isotope's tabulated quadrupole moment Q (Stone, IAEA, INDC(NDS)-0833, 2021).", "Spin–orbit coupling is left out, which can move the gradients at and beside Pt and In. In our tests it moved some heavy elements' by next to nothing, and Bi's in Bi₂Se₃ by over half.", "We haven't compared a gradient at Pt with measurement, so the known error doesn't cover it.", "In our tests on five metals of lanthanides with 4f in the core, each relaxed in both codes, our DFT code's and VASP's gradients at atoms other than the lanthanide and Pt differed by up to a quarter, and small ones and their asymmetries by more.", "Any hyperfine field from the 4f moments of Tb is left out.", "The remaining notes are on the crystal's structure and ground state.", "Tb is calculated as trivalent, with its 4f electrons held in the core, so their moment and levels are left out. Its PAW file is pslibrary's, regenerated with an added f projector that was set by agreement with VASP.", "The ground state's values with spin–orbit coupling are our DFT code's without it, plus the changes that VASP finds in r²SCAN, since our DFT code can't add it with our PAW files that hold 4f electrons in the core."], "caution": "Some of these results are doubtful; see the notes after them.", "structure": {"cell": {"a": 4.548, "c": 9.028}, "sites": [["Tb", "2c", "1/3", "2/3", 0.25], ["Pt", "4f", "1/3", "2/3", 0.5911], ["In", "2a", 0, 0, 0]], "relaxed_in": "r²SCAN", "starting_structure": "a calculated one from the Materials Project"}, "values": {"sites": {"Tb": {"Vzz_1e21_V_per_m2": null}, "Pt": {"Vzz_1e21_V_per_m2": -14.5, "asymmetry": 0.0, "Vzz_axis": "along c (along its bonds to Pt and Tb)"}, "In": {"Vzz_1e21_V_per_m2": 15.6, "asymmetry": 0.0, "isotope": "115In", "quadrupole_coupling_size_MHz": 292, "highest_NQR_line_MHz": 48.6}}}, "ground_state": {"method": "r²SCAN", "program": "our DFT code", "energy_above_hull_meV_per_atom": 0, "magnetic_order_without_4f_moments": "none"}, "notes_on_the_results": {"notes": ["In 10²¹ V/m², Vzz comes out as −8.42 (asymmetry 0.00) at Tb. That isn't given as a value, since the 4f electrons are frozen as a round shell, which leaves out their own gradient.", "By Löwdin's projections in our DFT code, Pt's d orbitals hold 9.08 electrons, and dxy + dx²−y² − (dxz + dyz)/2 − dz² is −0.06, with z along the axis of Vzz. These counts move charge from anions to cations, so they compare only between sites with like neighbours, and to about 0.03 electron. A positive imbalance makes Vzz more positive, but uneven p orbitals, which aren't counted, often outweigh it.", "The gradient at Pt is what is left of large parts that cancel.", "At In, a coarser mesh of k-points may change the gradient by up to a quarter, or by 0.04 × 10²¹ V/m² where it is small.", "The remaining notes are on the crystal's structure and ground state.", "Learned potentials relaxed some other structures of this formula and put them higher, and DFT didn't calculate them, so one may still be lower."]}, "run_times": {"this_property": ["Our DFT code, r²SCAN single point with electric field gradients (8 atoms, 2,916 k-points): 77 s on 4 vCPUs (Intel Xeon).", "Our DFT code, r²SCAN single point with electric field gradients on a coarser k-mesh as a check (8 atoms, 1,372 k-points): 29 s on 4 vCPUs (Intel Xeon).", "Our DFT code, r²SCAN single point (8 atoms, 726 k-points): 20 s on 4 vCPUs (AMD EPYC).", "Together these used 8.4 vCPU-minutes."]}}